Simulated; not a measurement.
{"formula": "MnNi2", "space_group": "C2/m", "property": "electric field gradients and quadrupole couplings", "method": {"name": "r²SCAN", "program": "our DFT code", "known_error": "In our tests on 74 crystals, none a known magnet or with a U, 83 quadrupole couplings lay typically 10% from the measured ones, but small ones can be far off, and in four salts with nearly degenerate d orbitals Fe's Mössbauer splittings were mostly 1.6 to 3 times too large."}, "notes": ["The gradients are for atoms at rest. Vzz is the tensor's principal value of largest size. A coupling is the size of eQVzz/h, for the isotope's tabulated quadrupole moment Q (Stone, IAEA, INDC(NDS)-0833, 2021). A site's number counts its element's sites in the structure's order.", "The gradients are those of the magnetic state, whose order, uneven filling of the orbitals or slight distortion can give a site a gradient or an asymmetry that the structure's symmetry forbids. Where it makes a site's atoms differ, the largest is given. An NQR line leaves out the hyperfine field of that order, which would split it.", "The remaining notes are on the crystal's structure and ground state.", "r²SCAN can give a metal moments that are too large, or that the real one lacks, and can choose the wrong order.", "r²SCAN's large moments on Mn made several metals' volumes over 5% too large in our tests."], "caution": "Some of these results are doubtful; see the notes after them.", "structure": {"cell": {"a": 7.82, "b": 3.672, "c": 5.005, "beta": 105.25}, "sites": [["Mn", "4i", 0.3445, 0, 0.1798], ["Ni", "2a", 0, 0, 0], ["Ni", "2c", 0, 0, 0.5], ["Ni", "4i", 0.3267, 0, 0.6661]], "relaxed_in": "r²SCAN", "starting_structure": "a calculated one from the Alexandria database"}, "values": {"sites": {"Mn": {"Vzz_1e21_V_per_m2": 0.5, "asymmetry": 0.1, "Vzz_axis": "at 51° to its shortest bond (to Ni)", "isotope": "55Mn", "quadrupole_coupling_size_MHz": 3.99, "highest_NQR_line_MHz": 1.2}, "Ni1": {"Vzz_1e21_V_per_m2": 0.86, "asymmetry": 0.73, "isotope": "61Ni", "quadrupole_coupling_size_MHz": 3.38, "highest_NQR_line_MHz": 1.84}, "Ni2": {"Vzz_1e21_V_per_m2": -3.03, "asymmetry": 0.02, "isotope": "61Ni", "quadrupole_coupling_size_MHz": 11.9, "highest_NQR_line_MHz": 5.93}, "Ni3": {"Vzz_1e21_V_per_m2": 0.56, "asymmetry": 0.52, "isotope": "61Ni", "quadrupole_coupling_size_MHz": 2.21, "highest_NQR_line_MHz": 1.15}}}, "ground_state": {"method": "r²SCAN", "program": "our DFT code", "energy_above_hull_meV_per_atom": 54, "magnetic_order": "ferromagnetic"}, "notes_on_the_results": {"notes": ["By Löwdin's projections, Mn's d orbitals hold 5.70 electrons, and dxy + dx²−y² − (dxz + dyz)/2 − dz² is +0.02, with z along the axis of Vzz. These counts move charge from anions to cations, so they compare only between sites with like neighbours, and to about 0.03 electron. A positive imbalance makes Vzz more positive, but uneven p orbitals, which aren't counted, often outweigh it.", "The gradient at Ni1, Ni2 and Ni3 is less sure than the known error says. In our repeats of gradients over 0.3 × 10²¹ V/m² that passed our other checks, our DFT code's and VASP's sizes differed by over a quarter at 17 of 48 sites of Ni and 12 of 44 of Ir, against 4% of all others.", "At Ni1, Ni2 and Ni3, a coarser mesh of k-points may change the gradient by up to a quarter, or by 0.04 × 10²¹ V/m² where it is small."]}, "run_times": {"this_property": ["Our DFT code, r²SCAN single point with electric field gradients, 2 runs (6 atoms, spin-polarised): 98 s (3,072 k-points) and 3.2 min (6,534 k-points) on 16 vCPUs (AMD EPYC).", "Our DFT code, r²SCAN single point (6 atoms, 1,280 k-points, spin-polarised): 53 s on 16 vCPUs (AMD EPYC).", "Together these used 91 vCPU-minutes."]}}